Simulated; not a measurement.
{"formula": "CrN", "space_group": "Fm-3m", "property": "the elastic constants, and the bulk, shear and Young's moduli, in a hybrid", "method": {"name": "small strains in a hybrid, starting from the crystal as relaxed in B3LYP", "program": "dft", "run_in": "B3LYP", "as_run": ["The DFT code strained the relaxed crystal in B3LYP. Its stresses aren't corrected for its coarse k-mesh, since r²SCAN may not hold this insulator's state."], "in_general": "The crystal is strained slightly along each independent direction, in the hybrid that relaxed it and its own magnetic order. Each cell's atoms are relaxed on a coarse k-mesh, and r²SCAN's change of stress on a fine one corrects for that, except in a magnetic or correlated insulator, or where a strain nearly closes r²SCAN's gap. The moduli are Hill's means at 0 K. The DFT code relaxes the crystal and each strained cell's atoms, and gives the stresses. Our own scripts combine them and fit the constants."}, "caution": "Some of these results are doubtful; see the notes after them.", "structure": {"cell": {"a": 4.183}, "sites": [["Cr", "4a", 0, 0, 0], ["N", "4b", 0.5, 0.5, 0.5]], "relaxed_in": "B3LYP", "starting_structure": "a measured one from the Crystallography Open Database"}, "values": {"bulk_modulus_in_GPa": 257, "shear_modulus_in_GPa": 195, "Young's_modulus_in_GPa": 467}, "notes_on_the_results": {"notes": ["The DFT code strained the relaxed crystal in B3LYP. Its stresses aren't corrected for its coarse k-mesh, since r²SCAN may not hold this insulator's state.", "Elastic constants in GPa (atoms relaxed under strains of about 1%, averaged over magnetic domains): C₁₁ = 568, C₁₂ = 101, C₄₄ = 173.", "A polycrystal, by Hill's mean: bulk modulus 257 GPa, shear modulus 195 GPa, Young's modulus 467 GPa, Poisson's ratio 0.20."]}, "run_times": {"this_calculation": ["B3LYP relaxation in a fixed cell for the elastic constants, 7 runs (8 atoms, 108 k-points, spin-polarised): from 35 s (1 step) to 5.5 min (5 steps) on 16 vCPUs, summing to 22 min."]}}